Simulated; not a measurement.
{"step": "cyclo[CH(SiCl)CHCHCHCH]* → (Cp)* + SiCl*", "abbreviations": {"Cp": "cyclopentadienyl, C5H5"}, "face": "Mo₃Si(110)", "about": "Part of a network of reactions for the thermal atomic layer deposition of Mo3Si on itself. The slab was cut from the crystal at rev-vdW-DF2's lattice (a = 4.891 Å), and is 6.7 Å thick, with its lowest 44% of atoms held and Si outermost. In rev-vdW-DF2 it had the lowest surface energy of 15 endings of 5 low-index faces that aren't polar, each in its smallest cell, at chemical potentials midway between those of the film's equilibria with its two neighbouring solids. In rev-vdW-DF2's tests of this slab with Cl, CO and an adatom, a finer k-mesh than the energies' moved an energy of adsorption by up to 0.008 eV (0.5%), a wider cell (where the site was the same) by 0.005 eV (0.3%), and more held layers by 0.05 eV (3.1%), where the percentages are of those energies' mean size.", "method": "Plane-wave PAW DFT in our DFT code. rev-vdW-DF2 made the structures and vibrations, from starts that learned potentials proposed, and r²SCAN+rVV10, optB88-vdW and RPBE are single points on those structures. optB88-vdW is close kin to rev-vdW-DF2, so their agreement shows little, and RPBE has no dispersion, so it binds large fragments too weakly. A star marks what is adsorbed. Each fragment is alone in its cell on a clean face, where a film that grows is crowded and rough. Energies are electronic, with no zero-point energy unless they say so. The slab is Mo48Si24, with its lowest 32 atoms held, in a cell of 1.35 nm² by 25 Å, with a dipole correction. Its k-mesh is 2×2 shifted for structures and 3×3 shifted for energies, which are extrapolated from a Gaussian smearing of 0.2 eV. Each energy had a search for lower electronic states. rev-vdW-DF2's also tested for a magnet, and the other methods have spin only where it found one. Wavenumbers are with the slab held still, so by the reduced mass the stretch of a bond to one of its atoms is too low, by up to about half where that atom is much the lighter. Reactants and products are each at their lowest found, and apart, from runs that aren't among those timed here. Atoms count as bonded within 1.22 times the sum of their covalent radii plus 0.1 Å, and hollows of different stacking aren't told apart.", "search": "The learned potential PET-MAD began 18 scans and 40 guesses with the bonds half made, and refined the lowest, which it also tried at 24 other places. Another learned potential climbed from 32 copies of the lowest tops. A second search began from a low pose of cyclo[CH(SiCl)CHCHCHCH]* that DFT had relaxed, and DFT also tried pulling that apart. DFT tried 3 of the lowest paths, and a lower one may exist. Moves between sites and conformers are taken to be faster than the step. One calculator jumped between all these structures, which is the likely cause of any warning on its trajectory's energy.", "known_errors": ["Against 15 barriers of small molecules on Ru, Rh, Ir and NiAl, derived from measurements (three are those of functionals that match molecular beams, one of them RPBE), the mean absolute error was 0.41 eV (46% of the mean size) in rev-vdW-DF2, 0.50 (55%) in r²SCAN+rVV10, 0.35 (39%) in optB88-vdW and 0.16 (18%) in RPBE. On average rev-vdW-DF2 put the 7 from the gas 0.56 eV (77%) too low, the 5 splittings on the surface 0.29 eV (31%) too low and the 3 recombinations 0.28 eV (22%) too high. In rev-vdW-DF2, 29 differences between them of over 0.2 eV (0.87 on average) were 58% off, and 86% had the right sign. So rev-vdW-DF2 missed our pass mark (0.2 eV and 25%, with differences under 50% off and 85% right in sign). RPBE met it. Trends between faces are barely tested. No measured case had a halogen, a precursor or a large ligand, or was on Mo or a silicide.", "A random 162 steps were searched again on PET-MAD alone, about three times as hard and from another seed. In rev-vdW-DF2 its top was over 0.1 eV lower (about 14% of a typical barrier) in 24, and that much higher in 11. Only 10 of the lower ones were converged saddles that lead to the products, and those were at most 0.5 eV lower.", "As a test of the program alone, VASP made r²SCAN+rVV10 single points on the same structures for 1099 steps of smaller fragments without spin. Its barriers differed from our DFT code's by a mean 0.004 eV (0.6% of their mean size), and by at most 0.03."], "outcome": "The top is a saddle that was converged on DFT's forces, with a negative curvature along its mode. DFT relaxations from its two sides gave the structures before and after it. Those could stop at 0.05 eV/Å, so either may be a shelf and no true minimum. The Si–C distance is already 2.45 Å in the minimum before this saddle, which is past what counts as a bond. DFT also followed that first stretch, and its top lies 0.28 eV lower in rev-vdW-DF2, though that is no converged saddle.", "top_above_the_reactants_eV": {"rev-vdW-DF2": 0.73, "r²SCAN+rVV10": 0.81, "optB88-vdW": 0.62, "RPBE": 0.47, "range": "0.34 eV, 52% of their mean size (0.19 eV without RPBE)"}, "reaction_energy_eV": {"rev-vdW-DF2": 0.14, "r²SCAN+rVV10": 0.12, "optB88-vdW": 0.07, "RPBE": -0.23, "range": "0.37 eV, 264% of their mean size (0.07 eV without RPBE)", "signs": "differ, but only by RPBE's"}, "rates": {"about": "By transition-state theory, at kT/h over the highest in free energy of the top and the two sides, with no tunnelling, diffusion or count of equivalent paths. Where two fragments meet, a constant is per site, and is to be multiplied by both coverages. The adsorbate's atoms vibrate harmonically on a rigid slab, with imaginary modes and those under 50 cm⁻¹ raised to that, which understates the entropy of what is loosely bound.", "°C": [200, 300, 400], "forward": {"rev-vdW-DF2_zero_point_change_to_the_top_eV": 0.03, "rev-vdW-DF2_prefactor_over_the_top_at_300_°C_per_s": "7.3e+13", "log10_rate_constant_per_s": {"rev-vdW-DF2": [5.7, 7.2, 8.2], "r²SCAN+rVV10": [4.8, 6.4, 7.6], "optB88-vdW": [6.9, 8.2, 9.1], "RPBE": [8.4, 9.4, 10.2], "range": [3.6, 3.0, 2.6], "range_without_RPBE": [2.1, 1.8, 1.5]}}, "backward": {"rev-vdW-DF2_zero_point_change_to_the_top_eV": 0.0, "rev-vdW-DF2_prefactor_over_the_top_at_300_°C_per_s": "1.6e+12", "log10_rate_constant_per_s": {"rev-vdW-DF2": [6.0, 7.1, 7.8], "r²SCAN+rVV10": [4.9, 6.1, 7.0], "optB88-vdW": [6.4, 7.4, 8.1], "RPBE": [4.8, 6.1, 7.0], "range": [1.6, 1.3, 1.1], "range_without_RPBE": [1.5, 1.3, 1.1]}}}, "in_rev-vdW-DF2": {"apart": {"cyclo[CH(SiCl)CHCHCHCH]*": "Si to 1 Mo and 1 Si; C to 1 Mo (×2); C to 1 Mo and 1 Si; C to 1 Si", "(Cp)*": "C to 1 Mo; C to 1 Si", "SiCl*": "Si to 2 Mo and 2 Si"}, "along_the_path": {"before": {"eV_against_the_top_on_the_structures_mesh": -0.28, "parting_Si2–C3_Å": 2.45, "bonded": "Si to 2 Mo and 2 Si; C to 1 Mo; C to 1 Si"}, "top": {"eV_against_the_top_on_the_structures_mesh": 0.0, "parting_Si2–C3_Å": 3.15, "bonded": "Si to 2 Mo and 1 Si; C to 1 Mo; C to 1 Si"}, "after": {"eV_against_the_top_on_the_structures_mesh": -0.62, "parting_Si2–C3_Å": 4.06, "bonded": "Si to 2 Mo and 2 Si; C to 1 Mo; C to 1 Si"}}, "at_the_top": {"bonds_to_the_slab_Å": {"Si2–Si(s)": [2.26], "Si2–Mo(s)": [2.4, 3.1], "C9–Mo(s)": [2.55], "C11–Si(s)": [2.05]}, "own_bonds_Å": {"Cl1–Si2": 2.09, "C3–C5": 1.38, "C5–C7": 1.43, "C7–C9": 1.4, "C3–C11": 1.45, "C9–C11": 1.49}, "bader_charge_e": -0.63, "bader_charges_e": {"Cl1": -0.73, "Si2": 0.59, "C3": -0.06, "C5": -0.03, "C7": -0.04, "C9": -0.18, "C11": -0.46}, "work_function_eV": {"clean": 4.7, "with_it": 4.52}, "d_band_centre_of_the_bonded_atoms_when_clean_eV": -0.28, "largest_move_of_a_slab_atom_Å": 0.31, "wavenumbers_cm-1": "69i 62 64 77 91 126 154 203 226 282 294 537 559 603 681 763 797 810 846 857 911 950 990 1044 1054 1093 1227 1285 1369 1385 1473 3028 3095 3120 3137 3145", "structure_Å": "Cl1 0.00 0.00 3.42; Si2 0.25 -0.60 1.44; C3 1.35 -3.16 2.92; H4 0.52 -2.58 3.32; C5 2.69 -2.94 3.16; H6 3.11 -2.11 3.74; C7 3.44 -3.98 2.54; H8 4.52 -4.12 2.62; C9 2.57 -4.83 1.86; H10 2.76 -5.87 1.58; C11 1.20 -4.28 2.02; H12 0.35 -4.97 2.11; Mo(s) -0.65 -1.59 -0.56; Mo(s) 2.50 -1.29 -0.58; Si(s) 1.11 0.91 -0.02; Mo(s) 3.39 -4.35 -0.51; Si(s) 0.96 -3.55 0.12"}}, "run_times": ["a search for a fragment's poses with the learned potential PET-MAD (84 atoms): 748 s on 16 vCPUs (AMD EPYC).", "a search for a step's saddles with the learned potential PET-MAD, 2 runs (84 atoms): 901 to 931 s each on 16 vCPUs (AMD EPYC).", "rev-vdW-DF2 search for a saddle and its ends in our DFT code, with the learned potential PET-MAD choosing the steps, 5 runs (84 atoms): 429 to 1,782 s each on 16 vCPUs (AMD EPYC).", "rev-vdW-DF2 relaxation of a slab in our DFT code (72 atoms): 31 s on 16 vCPUs (AMD EPYC).", "rev-vdW-DF2 single point on a slab in our DFT code, with a search for lower electronic states, 3 runs (72 to 84 atoms): 15 to 950 s each on 16 vCPUs (AMD EPYC, Intel Xeon).", "r²SCAN+rVV10 single point on a slab in our DFT code, with a search for lower electronic states, 2 runs (72 to 84 atoms): 108 to 134 s each on 16 vCPUs (AMD EPYC).", "optB88-vdW single point on a slab in our DFT code, with a search for lower electronic states, 2 runs (72 to 84 atoms): 43 to 81 s each on 16 vCPUs (AMD EPYC, Intel Xeon).", "RPBE single point on a slab in our DFT code, with a search for lower electronic states, 2 runs (72 to 84 atoms): 35 to 87 s each on 16 vCPUs (AMD EPYC, Intel Xeon).", "searches for saddles and their ends with a learned potential, and not DFT (84 atoms): 34 s on one shared H100.", "rev-vdW-DF2 force constants of an adsorbate by finite differences in our DFT code, 2 runs (84 atoms): 643 to 971 s each on 16 vCPUs (AMD EPYC)."]}